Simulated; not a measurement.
{"formula": "Y2ZnSi", "space_group": "P2_1/m", "property": "magnetic ordering temperature, exchange couplings and magnons", "method": {"name": "r²SCAN linear response, with a classical Monte Carlo", "program": "The DFT code and UppASD 6.0.2"}, "notes": ["The spins are turned slightly, with all the electrons free to relax, and the energy is mapped on E = −Σ J e·e over pairs of unit vectors, so a positive J favours parallel spins.", "The model leaves out anisotropy, which can hold a collinear order against a small gain.", "The Curie–Weiss temperature is much rougher than an ordering temperature, and can have the wrong sign where couplings compete.", "A coupling's neighbours are the number of such pairs that an atom of its first site has, on average.", "An element's sites are numbered as they come in the structure."], "caution": "Some of these results are doubtful; see the notes after them.", "values": {"curie_temperature_K": null, "mean_field_temperature_K": null, "curie_weiss_temperature_K": 113, "model_keeps_the_order": false, "magnon_bandwidth_meV": null, "mean_spins_with_what_they_induce_μB": {"Y1": 0.33, "Y2": 0.31}, "chief_couplings": [{"pair": "Y1–Y1", "distance_Å": 3.64, "neighbours": 2, "J_meV": 2.0}, {"pair": "Y1–Y1", "distance_Å": 3.76, "neighbours": 2, "J_meV": 2.28}, {"pair": "Y1–Y1", "distance_Å": 4.03, "neighbours": 2, "J_meV": 2.77}, {"pair": "Y2–Y2", "distance_Å": 3.66, "neighbours": 2, "J_meV": 2.04}, {"pair": "Y2–Y2", "distance_Å": 3.72, "neighbours": 2, "J_meV": 2.97}, {"pair": "Y1–Y2", "distance_Å": 3.74, "neighbours": 2, "J_meV": 2.74}, {"pair": "Y1–Y2", "distance_Å": 4.24, "neighbours": 1, "J_meV": 3.48}]}, "structure": {"cell": {"a": 5.78, "b": 4.033, "c": 8.311, "beta": 108.92}, "sites": [["Y", "2e", 0.2098, 0.25, 0.4288], ["Y", "2e", 0.7139, 0.25, 0.9296], ["Zn", "2e", 0.645, 0.25, 0.284], ["Si", "2e", 0.1441, 0.25, 0.7868]], "relaxed_in": "r²SCAN", "starting_structure": "a calculated one from the Alexandria database"}, "ground_state": {"method": "r²SCAN", "program": "dft", "energy_above_hull_meV_per_atom": 16, "magnetic_order": "ferromagnetic"}, "notes_on_the_results": {"notes": ["No d or f shell in it has a moment of over 0.25 μB, so the model takes the atoms with the largest moments for its spins. Such moments needn't act as rigid spins, so its temperatures may be far off.", "In this calculation it is a metal.", "All of one atom's couplings add up to: Y1 +28.9, Y2 +29.8 meV. The model fades them out between 12 and 24 Å, and each sum is of the faded ones, though the chief couplings are given whole. Couplings that aren't listed change these sums markedly.", "Cooled in UppASD, the model ends in a spiral with a period of about 39 Å, 0.11 meV per spin below this order. That gain is 0.8% of the cooled state's energy. In that state the Y2–Y2 pairs at 3.66 Å that are parallel in this order have a mean cosine of +0.77, and the Y1–Y2 pairs at 7.98 Å that are parallel in this order have a mean cosine of +0.69.", "In a classical Monte Carlo (UppASD) the cooled state orders at 87 K, against 114 K in mean field. Since that state isn't the collinear order that was calculated, neither of its temperatures is given as a value. Couplings from small turns may not hold so far from the calculated order, so they suggest only that turning some spins would lower it. Moments this small change their size as they turn, which the model leaves out, so the temperatures may be wrong by a factor of two or more.", "The response is on a k-mesh of 490 points, with a smearing of 0.1 eV.", "A metal's distant couplings converge slowly. In our test on 142 metals of up to 16 atoms, by the force theorem, a k-mesh 1.5 times as fine, with the couplings faded out by 36 Å, changed the mean-field temperature by a median 1%. It changed those stiffnesses and magnon speeds that we would give as values by a median 3%, and one in ten by over 14%, and it reversed the order's stability against small turns in 9 of the metals.", "The remaining notes are on the crystal's structure and ground state.", "DFT often gives a metal weak moments that the real one lacks, so this one's may not be real."]}, "run_times": {"this_property": ["r²SCAN single point (8 atoms, 96 k-points, spin-polarised, light settings): 16 s on 4 vCPUs (AMD EPYC).", "r²SCAN single point with exchange couplings (8 atoms, 490 k-points, spin-polarised): 10 min on 16 vCPUs (Intel Xeon).", "UppASD, classical Heisenberg Monte Carlo temperature scan with the model's ground state (4 spins and 2,540 couplings per cell, supercells of some thousands of spins): 29 min on 4 vCPUs (Intel Xeon).", "Together these used 4.7 vCPU-hours."]}}